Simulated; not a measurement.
{"formula": "Cs2SiAs2", "space_group": "Ibam", "property": "surface energy and band edges", "of": {"face": "(0 1 0)", "termination": "Cs, with As at 0.81 Å beneath it as cut"}, "method": {"name": "r²SCAN+rVV10 on a slab, with HSE06 for the band edges that are marked so", "program": "dft", "known_error": "In our tests on ten faces, ionisation energies were on average 0.4 eV off in HSE06 and 0.8 in r²SCAN, and up to 1.1 and 1.7 too low (MgO), and seven faces' affinities 0.3 and 0.4 eV off on average, and up to 0.9 and 1.2; the surface energy is untested."}, "notes": ["The cut breaks 8.3 Cs–As (3.79 Å) bonds per nm², for the two new faces together.", "The slab is bare and stoichiometric. A learned potential (PET-OMat) chose its cut and starting positions, from which r²SCAN+rVV10 relaxed it, with its middle held. A reconstruction may have been missed.", "The remaining notes are on the crystal's structure and ground state.", "The gap in r²SCAN+rVV10 is typically 20 to 30% too narrow, by our tests."], "structure": {"cell": {"a": 7.54, "b": 14.451, "c": 6.415}, "sites": [["Cs", "8j", 0.163, 0.3531, 0], ["Si", "4a", 0, 0, 0.25], ["As", "8j", 0.1564, 0.0911, 0]], "relaxed_in": "r²SCAN+rVV10", "starting_structure": "a measured one from the Crystallography Open Database", "slab": {"atoms": 30, "thickness_A": 21.7, "surface_cell": {"a": 6.42, "b": 7.54, "gamma": 90.0}}}, "values": {"surface_energy_J_per_m2": 0.21, "ionisation_energy_eV": 2.12, "electron_affinity_eV": 0.74, "ionisation_energy_hse06_eV": 2.31, "electron_affinity_hse06_eV": 0.53, "gap_at_face_eV": 1.38, "tensile_surface_stress_averaged_over_directions_N_per_m": 0.2, "outer_atoms_move_out_from_slab_middle_A": {"Cs": 0.05}}, "ground_state": {"method": "r²SCAN+rVV10", "program": "dft", "energy_above_hull_meV_per_atom": 0, "magnetic_order": "none"}, "run_times": {"this_property": ["The learned potential PET-OMat, first guess at the structure, which DFT may not use (10 atoms): 7 s on 4 vCPUs (AMD EPYC).", "The learned potential PET-OMat, screening and relaxations of candidate slabs, 3 runs (at most 128 atoms): from 37 s (1 face) to 3.8 min (13 faces) on 16 vCPUs, summing to 5.4 min.", "r²SCAN+rVV10 relaxation in a fixed cell, 6 runs (9 k-points, cell with vacuum): from 11 s (30 atoms, 2 steps) to 52 s (50 atoms, 4 steps) on 16 vCPUs (AMD EPYC), summing to 2.3 min.", "r²SCAN+rVV10 single point, 7 runs: from 10 s (10 atoms, 4×4×4 k-mesh) to 23 s (30 atoms, 2 k-points, cell with vacuum) on 4 vCPUs (AMD EPYC), summing to 1.8 min.", "r²SCAN+rVV10 single point, 5 runs (cell with vacuum): from 13 s (20 atoms, 16 k-points) to 36 s (50 atoms, 8 k-points) on 16 vCPUs, summing to 1.9 min.", "r²SCAN+rVV10 single point with band energies, 3 runs (cell with vacuum): from 27 s (30 atoms, 12 k-points, bands at 16 k-points) to 89 s (50 atoms, 8 k-points, bands at 15 k-points) on 16 vCPUs (AMD EPYC), summing to 2.5 min.", "r²SCAN+rVV10 single point with band energies, 2 runs (10 atoms, bands at 1 k-point): 8 s (32 k-points) and 11 s (48 k-points) on 4 vCPUs (AMD EPYC).", "HSE06 single point with band energies (10 atoms, 48 k-points, bands at 4 k-points): 26 s on 16 vCPUs (AMD EPYC).", "HSE06 single point, 3 runs (cell with vacuum): from 23 s (20 atoms, 4 k-points) to 36 s (30 atoms, 2 k-points) on 16 vCPUs (AMD EPYC), summing to 84 s.", "Together these used 3.9 vCPU-hours.", "These runs were for 3 cuts of its faces together."]}}